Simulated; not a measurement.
{"formula": "UTe2Br", "space_group": "C2/m", "property": "magnetic ground state among collinear orders", "method": {"name": "r²SCAN+rVV10", "program": "dft", "known_error": "On compounds of Ce, Yb and the actinides in our tests, it told rightly whether a magnet has a net moment or is an antiferromagnet in 29 of 41, and gave moments to 30 of 43 that have no magnetic order. Its competing phases and elements may have used any of our builds. Put on one zero, their energies agreed within 0.13 meV per atom in nine of ten, but about one magnetic run in fifty ended in another state."}, "notes": ["The moments are spins alone, and a site's is that within a sphere whose radius is about 0.4 of its atom's shortest bond.", "A label such as Te2 counts that element's sites, in the structure's order.", "The values with spin–orbit coupling rest on a further run, with no atom moved and the spins started along c. All the others leave it out. A small change in an actinide's spin doesn't show that the coupling matters little.", "A partly filled 5f shell has several states in r²SCAN, and a calculation can end in one that is up to 0.1 eV per atom above the lowest, with another gap and another ranking of the magnetic orders. In our tests, r²SCAN's volumes for metals with moments on uranium ran from 4% too small to 7% too large. An order of the 5f electrons can distort a crystal far more here than it really does: in our tests it strained a cubic one by 3.5%.", "The moments on uranium are the spins alone, without the orbital moment, which opposes the spin and is usually as large or larger. The real moments on uranium, and their order, may be quite different, and in many such metals they vanish.", "DFT can miss strong correlation in the 5f bands of uranium, so the real states at the Fermi level may be quite different.", "r²SCAN+rVV10 can give a metal moments that are too large, or that the real one lacks, and can choose the wrong order."], "caution": "Some of these results are doubtful; see the notes after them.", "structure": {"cell": {"a": 13.762, "b": 3.966, "c": 9.58, "beta": 93.76}, "sites": [["U", "4i", 0.2292, 0, 0.2729], ["Te", "4i", 0.1375, 0, 0.5658], ["Te", "4i", 0.1685, 0, 0.922], ["Br", "4i", 0.4228, 0, 0.7654]], "relaxed_in": "r²SCAN+rVV10", "starting_structure": "a calculated one from the Alexandria database"}, "values": {"magnetic_order": "antiferromagnetic", "kind_of_order_is_decided_in_this_method": true, "net_moment_μB_per_formula_unit": 0.0, "site_moments_μB": {"U": [2.03, -2.03], "Te2": [0.11, -0.11], "Te1": [0.17, -0.17], "Br": [0.04, -0.04]}, "with_spin_orbit": {"sizes_of_spin_moments_μB": {"U": 1.86, "Te": 0.12}}, "without_it_on_the_same_k_points": {"sizes_of_spin_moments_μB": {"U": 2.03, "Te": 0.14}}, "list_of_orders_from_another_structure_or_filling": [{"order": "the ground state's order (spins opposed in none of the U–U pairs at 4.02 Å, half at 5.13 Å and all at 7.04 Å)", "energy_meV_per_magnetic_atom": -14.5}, {"order": "spins opposed in none of the U–U pairs at 4.02 Å, half at 5.13 Å and half at 7.04 Å", "energy_meV_per_magnetic_atom": -9.7}, {"order": "spins opposed in none of the U–U pairs at 4.02 Å, half at 5.13 Å and none at 7.04 Å", "energy_meV_per_magnetic_atom": -8.7}, {"order": "spins opposed in none of the U–U pairs at 4.02 Å, all at 5.13 Å and none at 7.04 Å", "energy_meV_per_magnetic_atom": -3.9}, {"order": "parallel spins", "energy_meV_per_magnetic_atom": 0}, {"order": "spins opposed in all of the U–U pairs at 4.02 Å, half at 5.13 Å and half at 7.04 Å", "energy_meV_per_magnetic_atom": 77}]}, "ground_state": {"method": "r²SCAN+rVV10", "program": "dft", "energy_above_hull_meV_per_atom": 145}, "notes_on_the_results": {"notes": ["By their coarse meshes of k-points, the list's energies can be several meV off.", "The runs in the list of orders had another structure, spin state or filling of the orbitals than the ground state, so their energies don't measure the coupling of its spins.", "The crystal's relaxation began in space group Cmcm with 8 atoms in the primitive cell, and didn't keep that symmetry.", "Spins are parallel out to 4.78 Å, and opposed in all of the U–U pairs at 5.66 Å and in all at 7.16 Å.", "This is the lowest state found from 11 collinear starts. The list's distances and energies, per U, are from rougher runs with fewer k-points, on the structure to which parallel spins first relaxed. With the two compared states relaxed and with the full k-points, this state lies 15.9 meV per U below parallel spins. The list leaves out further states, from −3.0 up.", "Parallel spins gain 126 meV per U by a distortion that changes the crystal's symmetry, to which an opposed order led, and the comparison allows for that. Much of that gain may come from another filling of the f orbitals, and not from the atoms' moves."]}}